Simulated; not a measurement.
{"material": "amorphous SiO₂/largely crystalline HfO₂ with an oxide layer of 50% Al and 50% Ta", "family": "dipole layers between amorphous silica and largely crystalline hafnia", "design": {"dopant": "Ta", "codopant": "Al", "share": 50}, "added_cations_1e14_per_cm2": {"Al": 3.63, "Ta": 3.63}, "method": "Learned potentials made this structure. NEP89 quenched the two films, and PET-MAD relaxed them, and then, with every mass set to 25 u, melted the middle of the stack at 5000 K, held it at 3200 K for 4.5 ps, cooled it to 1400 K in 9 ps and then to 100 K, and relaxed it. r²SCAN at 500 eV (PAW, Γ point, dipole correction) then relaxed it for up to 12 steps, towards 0.12 eV/Å. Atoms tagged 0 stayed where the potentials put them, and those tagged 2 moved as one body. The undoped stacks' and crystalline oxides' values were calculated beforehand in the DFT code, with the same PAW files. A threshold shift is the vacuum step of a blank, which is the same stack with a layer of HfO₂, less this stack's.", "check_against_measurements": "This method missed its check: for six elements, differences between mean shifts were 0.32 V off, where 0.25 was allowed and predicting no change gives 0.44. That supports a large change's direction, and not its size. The other quantities are unchecked. Measured with Al alone, in other stacks: +40 mV for each 10¹⁴/cm² (Suarez-Segovia et al., IEEE Electron Device Letters), and +0.12 V for 0.56 nm of its oxide (Zheng et al., IEEE Transactions on Electron Devices, 2022).", "limits": "There is no silicon channel, gate metal or fixed charge, and the layer was put at the interface by hand. The potentials have no explicit long-range electrostatics. PET-MAD's energies favour large dipoles more than r²SCAN's do, so it probably exaggerates differences between layers. The slab's free faces can set its gap. The melt's height is fixed by an assumed volume for each oxide, which the added thickness mostly repeats.", "note": "This is one small glass. Its step scatters from glass to glass by 0.6 to 1.2 V, depending on the layer, so only the mean of many is a prediction. A state's shares are as the DFT code divides it among the atoms, and another division would give other shares.", "zero_of_the_shifts": "The blank only adds HfO₂ to HfO₂, which should shift nothing, yet its vacuum step lies 0.26 ± 0.05 V from that of the stack with no layer, for an unknown cause. So the zero of these shifts is unsure by about that much, and those from the blank were mostly more negative than the measured ones.", "threshold_shift_of_all_cells_V": {"mean": 0.101, "standard_error": 0.066, "cells": 125, "mean_from_the_stack_with_no_layer": 0.368}, "r2SCAN": {"vacuum_step_hafnia_less_silica_eV": -0.908, "slab_gap_eV": 3.742, "highest_filled_state_shares": {"Si": 0.0, "O": 0.94, "Hf": 0.05, "Al": 0.0, "Ta": 0.0}, "lowest_empty_state_shares": {"Si": 0.01, "O": 0.35, "Hf": 0.02, "Al": 0.01, "Ta": 0.61}, "threshold_shift_V": -0.924, "largest_force_left_eV_per_angstrom": 0.148, "dopants": {"Al": {"effective_coordination_number": 4.53, "oxygen_bond_angstrom": 1.82, "share_of_its_oxygens_on_Si": 0.36, "share_of_its_oxygens_on_Hf": 0.43}, "Ta": {"effective_coordination_number": 4.93, "oxygen_bond_angstrom": 1.929, "share_of_its_oxygens_on_Si": 0.39, "share_of_its_oxygens_on_Hf": 0.39}}, "Si_O_Si_bridges": 42, "oxygens_on_one_Si": 12, "O_O_bonds": 0}, "structure_from_the_learned_potentials": {"cell_angstrom": [10.5, 10.5, 29.0], "elements": "Si O O O O Si O Si O O O O O O O O Si O O O O Si Si O Si Si Si Si O O O O O O O O O Si O O O Si Si O O O Si O Si Si Si Si O O Si O O O O O O O Si Si O O Si Si O Si O O Hf O O O Hf O O Hf O Hf Hf Hf O O O Hf Hf Hf O O O O O O O O O O O Hf O Hf Hf O O O Hf Hf O Hf O Hf O O O O O Hf Hf O O O O O Hf O O O O Hf Hf O Hf O O O O O O O Hf Hf Al O O O O O O O Ta Al O Ta O O O Ta O O Al O O Ta O Al", "tags": "111110011001101000000000011101110111111111001001100110110110101100000001212111111121211212121212122122221121111111212222212221112212211122221222111111111111111111111111", "positions_angstrom": [[2.172, 0.756, 11.464], [6.617, 4.298, 11.576], [9.535, 8.642, 12.754], [0.774, 1.296, 12.06], [4.52, 0.366, 10.426], [8.188, 0.898, 6.823], [1.486, 5.811, 5.174], [4.584, 1.924, 10.914], [1.858, 4.449, 11.849], [5.612, 6.841, 7.17], [10.018, 4.666, 8.433], [5.241, 2.974, 9.846], [2.235, 8.12, 14.39], [2.063, 1.444, 7.794], [8.601, 9.076, 10.452], [3.98, 1.221, 5.845], [5.26, 0.381, 6.416], [0.76, 6.857, 7.489], [5.217, 0.581, 8.016], [10.128, 4.132, 5.927], [8.543, 2.496, 7.149], [6.962, 6.324, 7.969], [1.515, 7.2, 6.083], [6.756, 0.891, 6.011], [4.861, 9.972, 9.125], [2.663, 5.586, 11.029], [10.039, 1.806, 11.176], [8.193, 2.505, 15.109], [9.312, 0.175, 5.848], [3.01, 2.136, 11.149], [4.402, 8.516, 13.537], [4.186, 5.185, 10.643], [3.102, 7.544, 6.297], [7.165, 9.621, 12.858], [5.381, 2.154, 12.335], [2.865, 6.847, 12.066], [6.214, 9.287, 9.675], [0.341, 4.49, 12.414], [1.805, 0.026, 10.003], [10.336, 1.564, 9.544], [6.418, 5.437, 9.234], [6.436, 3.293, 12.855], [1.259, 4.335, 5.887], [4.125, 8.691, 8.432], [1.743, 5.828, 9.692], [7.865, 5.227, 7.103], [2.407, 1.551, 6.164], [10.197, 7.37, 14.905], [9.675, 7.121, 13.354], [0.943, 5.465, 8.31], [9.067, 4.085, 7.182], [7.702, 9.152, 9.12], [7.688, 2.514, 13.539], [0.387, 9.993, 7.713], [8.559, 9.691, 11.949], [8.298, 6.28, 13.571], [1.448, 0.438, 5.468], [8.857, 0.782, 11.693], [6.057, 4.327, 14.074], [7.754, 7.709, 8.402], [9.902, 3.408, 11.569], [8.077, 10.421, 8.168], [5.623, 4.512, 10.29], [3.348, 7.237, 13.562], [0.643, 8.482, 5.53], [5.111, 9.277, 6.091], [0.287, 9.986, 6.09], [4.492, 8.036, 6.975], [2.027, 2.975, 5.43], [0.948, 0.635, 8.714], [1.867, 4.512, 7.39], [0.37, 4.167, 13.994], [8.382, 9.658, 22.288], [5.26, 3.141, 17.861], [4.501, 9.651, 23.774], [2.019, 5.308, 16.054], [10.16, 1.048, 19.61], [6.001, 2.583, 20.098], [8.573, 0.914, 18.34], [2.022, 6.286, 18.231], [6.252, 7.977, 18.224], [4.79, 7.76, 19.689], [0.547, 0.897, 23.385], [2.21, 9.71, 18.338], [7.267, 0.909, 22.004], [8.599, 6.308, 20.036], [8.826, 8.188, 18.076], [5.798, 0.904, 23.398], [7.431, 6.291, 18.331], [3.139, 6.142, 22.294], [3.342, 9.751, 20.099], [1.692, 9.644, 23.812], [3.348, 6.084, 20.114], [4.501, 6.146, 23.775], [0.68, 6.314, 19.726], [1.693, 6.142, 23.812], [1.069, 2.584, 16.24], [6.946, 6.158, 23.826], [1.696, 2.643, 23.811], [3.531, 4.93, 17.876], [4.551, 4.402, 21.81], [0.549, 7.895, 23.389], [4.547, 0.899, 21.813], [0.548, 4.394, 23.388], [4.944, 1.568, 16.532], [3.613, 0.666, 17.872], [4.504, 2.654, 23.767], [5.843, 5.871, 19.53], [7.258, 2.52, 18.541], [10.024, 7.992, 19.763], [3.418, 2.589, 20.161], [4.672, 0.914, 19.727], [10.462, 6.106, 12.348], [9.884, 4.374, 19.591], [9.794, 0.909, 21.801], [6.087, 0.724, 18.106], [9.798, 7.903, 21.805], [4.551, 7.894, 21.816], [9.751, 9.658, 23.759], [5.798, 4.404, 23.4], [8.384, 6.158, 22.294], [3.401, 7.899, 18.248], [7.269, 7.906, 22.008], [6.947, 2.655, 23.82], [6.944, 9.656, 23.817], [8.632, 9.588, 20.211], [4.554, 4.194, 19.621], [8.128, 4.342, 18.314], [2.02, 0.894, 21.997], [9.752, 6.152, 23.767], [8.649, 2.676, 20.161], [8.382, 2.659, 22.289], [3.137, 9.645, 22.295], [0.744, 9.573, 19.808], [7.327, 9.68, 18.66], [1.186, 8.0, 17.318], [9.796, 4.406, 21.804], [2.025, 7.893, 22.004], [7.269, 4.411, 22.009], [2.021, 4.394, 21.998], [0.737, 0.568, 17.883], [9.755, 2.654, 23.761], [5.8, 7.902, 23.402], [3.137, 2.646, 22.29], [0.968, 8.584, 15.584], [0.152, 4.967, 17.702], [8.154, 6.596, 16.37], [6.254, 7.275, 14.571], [10.045, 9.598, 15.952], [5.87, 9.638, 20.053], [0.56, 2.814, 19.545], [1.896, 10.269, 15.547], [0.433, 4.208, 15.914], [0.341, 0.768, 16.136], [6.931, 2.143, 16.098], [7.201, 5.634, 14.982], [8.633, 4.103, 15.481], [9.454, 1.585, 15.339], [3.967, 3.041, 15.499], [4.044, 4.811, 15.981], [2.821, 10.437, 12.66], [5.811, 5.44, 16.454], [8.892, 8.291, 16.22], [3.854, 5.974, 14.438], [4.785, 10.435, 15.08], [6.168, 9.114, 14.387], [7.377, 9.26, 15.82], [3.132, 9.856, 14.254]]}, "structure_after_r2SCAN": {"cell_angstrom": [10.5, 10.5, 29.0], "elements": "Si O O O O Si O Si O O O O O O O O Si O O O O Si Si O Si Si Si Si O O O O O O O O O Si O O O Si Si O O O Si O Si Si Si Si O O Si O O O O O O O Si Si O O Si Si O Si O O Hf O O O Hf O O Hf O Hf Hf Hf O O O Hf Hf Hf O O O O O O O O O O O Hf O Hf Hf O O O Hf Hf O Hf O Hf O O O O O Hf Hf O O O O O Hf O O O O Hf Hf O Hf O O O O O O O Hf Hf Al O O O O O O O Ta Al O Ta O O O Ta O O Al O O Ta O Al", "tags": "111110011001101000000000011101110111111111001001100110110110101100000001212111111121211212121212122122221121111111212222212221112212211122221222111111111111111111111111", "positions_angstrom": [[2.006, 0.849, 11.424], [6.579, 4.227, 11.394], [9.49, 8.697, 12.632], [0.626, 1.48, 11.962], [4.434, 0.352, 10.399], [8.188, 0.898, 6.823], [1.486, 5.811, 5.174], [4.444, 1.936, 10.78], [1.724, 4.424, 11.776], [5.612, 6.841, 7.17], [10.018, 4.666, 8.433], [5.119, 2.958, 9.697], [2.183, 8.129, 14.289], [2.063, 1.444, 7.794], [8.647, 9.062, 10.365], [3.98, 1.221, 5.845], [5.26, 0.381, 6.416], [0.76, 6.857, 7.489], [5.217, 0.581, 8.016], [10.128, 4.132, 5.927], [8.543, 2.496, 7.149], [6.962, 6.324, 7.969], [1.515, 7.2, 6.083], [6.756, 0.891, 6.011], [4.861, 9.972, 9.125], [2.596, 5.543, 10.998], [9.914, 1.879, 10.988], [7.935, 2.625, 14.905], [9.312, 0.175, 5.848], [2.87, 2.163, 10.971], [4.257, 8.614, 13.27], [4.122, 5.128, 10.642], [3.102, 7.544, 6.297], [7.106, 9.732, 12.659], [5.181, 2.199, 12.218], [2.753, 6.837, 11.975], [6.221, 9.312, 9.686], [0.134, 4.52, 12.119], [1.69, 0.006, 10.028], [10.299, 1.594, 9.401], [6.34, 5.438, 9.178], [6.278, 3.304, 12.69], [1.259, 4.335, 5.887], [4.125, 8.691, 8.432], [1.738, 5.843, 9.657], [7.865, 5.227, 7.103], [2.407, 1.551, 6.164], [10.282, 7.161, 14.503], [9.604, 7.101, 13.045], [0.943, 5.465, 8.31], [9.067, 4.085, 7.182], [7.694, 9.154, 9.091], [7.512, 2.483, 13.332], [0.387, 9.993, 7.713], [8.53, 9.742, 11.82], [8.173, 6.338, 13.226], [1.448, 0.438, 5.468], [8.772, 0.827, 11.503], [5.9, 4.403, 13.838], [7.754, 7.709, 8.402], [9.717, 3.487, 11.213], [8.077, 10.421, 8.168], [5.534, 4.478, 10.177], [3.289, 7.279, 13.427], [0.643, 8.482, 5.53], [5.111, 9.277, 6.091], [0.287, 9.986, 6.09], [4.492, 8.036, 6.975], [2.027, 2.975, 5.43], [0.948, 0.635, 8.714], [1.867, 4.512, 7.39], [-0.074, 4.13, 13.662], [7.898, 9.806, 21.853], [4.843, 3.436, 17.29], [4.018, 9.799, 23.339], [1.944, 5.03, 15.395], [9.696, 1.124, 19.22], [5.532, 2.802, 19.578], [8.136, 1.061, 17.926], [1.63, 6.393, 17.942], [5.847, 8.122, 17.81], [4.38, 7.928, 19.259], [0.064, 1.045, 22.95], [1.794, 9.837, 17.912], [6.783, 1.057, 21.57], [8.134, 6.466, 19.61], [8.42, 8.435, 17.728], [5.315, 1.052, 22.964], [6.994, 6.422, 17.884], [2.656, 6.29, 21.859], [2.895, 9.906, 19.674], [1.209, 9.792, 23.378], [2.874, 6.255, 19.695], [4.018, 6.294, 23.341], [0.195, 6.375, 19.343], [1.21, 6.29, 23.378], [1.143, 2.399, 15.702], [6.463, 6.306, 23.392], [1.213, 2.791, 23.377], [3.167, 5.127, 17.479], [4.068, 4.55, 21.376], [0.066, 8.043, 22.954], [4.064, 1.047, 21.378], [0.065, 4.543, 22.953], [4.56, 1.642, 16.142], [3.197, 0.841, 17.478], [4.021, 2.802, 23.333], [5.403, 6.024, 19.113], [6.891, 2.706, 18.091], [9.595, 8.116, 19.36], [2.975, 2.753, 19.717], [4.213, 1.066, 19.324], [10.297, 6.122, 11.934], [9.518, 4.486, 19.169], [9.311, 1.057, 21.366], [5.652, 0.952, 17.763], [9.315, 8.051, 21.371], [4.068, 8.042, 21.381], [9.268, 9.806, 23.324], [5.314, 4.552, 22.966], [7.901, 6.306, 21.859], [3.002, 8.055, 17.82], [6.786, 8.054, 21.573], [6.464, 2.804, 23.386], [6.46, 9.804, 23.383], [8.193, 9.762, 19.793], [4.14, 4.347, 19.213], [7.842, 4.503, 17.877], [1.537, 1.042, 21.562], [9.269, 6.3, 23.332], [8.189, 2.816, 19.736], [7.899, 2.807, 21.855], [2.654, 9.793, 21.86], [0.324, 9.674, 19.416], [6.884, 9.858, 18.237], [0.699, 8.029, 17.045], [9.312, 4.554, 21.37], [1.541, 8.041, 21.569], [6.786, 4.559, 21.575], [1.537, 4.542, 21.564], [0.275, 0.649, 17.504], [9.271, 2.802, 23.326], [5.317, 8.05, 22.968], [2.654, 2.794, 21.855], [0.697, 8.495, 15.268], [0.105, 4.875, 17.286], [8.025, 6.807, 16.002], [6.221, 7.471, 14.239], [9.773, 9.612, 15.388], [5.419, 9.786, 19.619], [0.115, 2.873, 19.202], [1.666, 10.169, 15.46], [0.407, 4.029, 15.514], [0.126, 0.796, 15.752], [6.651, 2.249, 15.836], [7.101, 5.726, 14.669], [8.302, 4.226, 15.183], [9.267, 1.837, 15.241], [3.803, 3.074, 14.985], [3.97, 4.759, 15.737], [2.587, 10.545, 12.645], [5.753, 5.611, 16.188], [8.512, 8.552, 15.965], [3.912, 6.101, 14.304], [4.518, 10.496, 14.86], [5.98, 9.25, 14.094], [7.021, 9.535, 15.671], [2.936, 9.841, 14.158]]}, "run_times": ["melt and quench of 2 cells with the learned potential PET-MAD, 64 runs (168 atoms): 2,241 to 5,120 s each on 4 vCPUs (AMD EPYC, Intel Xeon).", "r²SCAN relaxation, 128 runs (168 atoms): 85 to 1,260 s each on 16 vCPUs (AMD EPYC, Intel Xeon).", "HSE06 single point, 3 runs (168 atoms): 426 to 1,190 s each on 16 vCPUs (AMD EPYC, Intel Xeon)."]}